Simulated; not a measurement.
{"material": "amorphous Hf₄₈La₂₉Al₂₃ oxide", "family": "amorphous high-κ oxides", "design": {"base": "Hf", "second": "La", "second_percent": 29, "third": "Al", "third_percent": 23, "fourth": null, "fourth_percent": 0, "nitrogen": 0}, "nominal_atomic_percent": {"Al": 8.39, "Hf": 17.52, "La": 10.58, "O": 63.5}, "method": "One cell of this glass, which learned potentials quenched from the melt and DFT then relaxed. One cell's values scatter about the glass's. Springs kept the hot anions from pairing. So fast a quench leaves more disorder than a real glass has, and the composition may really crystallise or unmix. VASP then calculated the cells in r²SCAN+rVV10 at one k-point, without spin. A learned potential proposes how the ions follow a strain or a field, and directions in which it slides are pinned. That can leave one cell's modulus a fifth too high. The moduli are Voigt's averages, an upper bound. Neighbours are counted within 1.32 times the cation's usual distance to its three nearest anions, and their means are over the cations. The mean bond length averages each kind of bond's median. The formation energy is from the elements' crystals and molecules, with no correction. The electrons' responses are plain r²SCAN's. The spectrum is of independent electrons on a finer mesh, with the empty bands raised by HSE06's shift. Tauc's line is fitted where α is 30,000 to 200,000 per cm, and no gap is given where it ends well below the cells' lowest transitions. The index is at 633 nm, from ε∞ in a finite field, with that spectrum's dispersion.", "check_against_measurements": {"summary": "Against measurements on dense films and bulk glasses of oxides and oxynitrides, this method's mean error, and its root-mean-square error in a change, were: density 1% low and 5% (45 cases); Young's modulus 18% low and 21% (29 cases); index 1% high and 3% (34 cases); dielectric constant κ 3% low and 37% (76 cases); Tauc gap 13% low and 23% (31 cases, and 1 with no value). Over amorphous materials of all sorts, they were 1% high and 2% for 50 bond lengths, and 1% high and 13% for 53 coordination numbers. No formation energy or thermal conductivity was compared.", "properties": {"density": {"bar": "met", "least_change_taken_as_resolved": "12%"}, "Young's modulus": {"bar": "missed, with an error in a change of 21% (23% among films), against a bar of 11% and 64% for predicting no change", "least_change_taken_as_resolved": "26%"}, "refractive index": {"bar": "missed, with an error in a change of 4.1% among films, against a bar of 3.5% and 19% for predicting no change", "least_change_taken_as_resolved": "7%"}, "dielectric constant κ": {"bar": "missed, with an error in a change of 37% (45% among films), against a bar of 15% and 90% for predicting no change", "least_change_taken_as_resolved": "57%"}, "Tauc gap": {"bar": "missed, with an error in a change of 23%, against a bar of 9% and 39% for predicting no change", "least_change_taken_as_resolved": "26%"}, "mean bond length": {"bar": "missed, with an error in a change of 2.7% among films, against a bar of 2% and 22% for predicting no change", "least_change_taken_as_resolved": "4%"}, "mean coordination number": {"bar": "missed, with an error in a change of 13% (15% among films), against a bar of 10% and 69% for predicting no change", "least_change_taken_as_resolved": "17%"}}}, "atoms_in_the_cell": {"Al": 9, "Hf": 18, "La": 11, "O": 66}, "density_g_per_cm3": 7.331, "youngs_modulus_gpa": 127.913, "mean_coordination": 6.211, "mean_bond_length_angstrom": 2.187, "formation_energy_ev_per_atom": -3.668, "static_dielectric_constant": 18.605, "refractive_index": 2.001, "tauc_gap_ev": 5.464, "bulk_modulus_gpa": 115.956, "shear_modulus_gpa": 48.594, "electronic_dielectric_constant": 3.898, "hse06_gap_between_levels_at_gamma_ev": 4.834, "failures": [], "structure_from_the_learned_potential": {"cubic_cell_side_angstrom": 11.164, "positions_angstrom": {"Al": [[6.201, 1.474, 4.288], [4.623, 1.891, 1.919], [2.919, 10.882, 6.189], [10.93, 3.597, 4.821], [8.496, 0.072, 8.456], [5.365, 3.727, 6.293], [3.302, 8.292, 4.001], [8.564, 8.775, 6.099], [4.891, 11.048, 10.649]], "Hf": [[9.58, 0.148, 3.932], [3.86, 7.931, 0.714], [5.286, 7.193, 6.259], [8.454, 2.104, 6.326], [9.414, 7.999, 3.155], [5.679, 8.509, 9.297], [6.158, 5.006, 9.357], [7.261, 7.505, 0.722], [9.173, 7.294, 9.125], [0.507, 1.146, 6.656], [5.906, 10.924, 7.112], [2.254, 4.838, 6.181], [1.451, 5.677, 3.173], [2.934, 6.75, 8.692], [2.835, 2.546, 4.138], [8.97, 4.917, 2.169], [3.006, 4.638, 0.368], [9.734, 10.234, 0.456]], "La": [[7.59, 2.184, 0.594], [0.526, 2.377, 1.219], [5.317, 5.315, 3.053], [1.552, 10.226, 2.406], [11.127, 3.863, 8.751], [3.494, 2.378, 8.937], [6.064, 9.664, 3.055], [0.756, 8.344, 6.065], [0.29, 7.027, 0.35], [1.581, 10.068, 9.607], [8.439, 5.66, 5.847]], "O": [[2.992, 4.703, 4.172], [1.156, 4.825, 1.359], [1.409, 10.527, 7.129], [0.046, 10.352, 4.548], [4.233, 3.64, 1.588], [2.526, 6.445, 10.66], [9.684, 8.122, 7.422], [9.578, 0.579, 2.019], [8.844, 6.342, 0.475], [9.708, 3.442, 0.996], [1.978, 4.931, 8.188], [5.226, 1.429, 0.249], [9.77, 7.606, 5.072], [7.932, 6.658, 2.957], [3.269, 0.267, 10.115], [5.643, 7.48, 1.933], [10.333, 8.778, 10.313], [7.21, 7.65, 5.924], [4.81, 7.566, 4.374], [1.165, 1.78, 8.406], [0.817, 3.24, 6.293], [6.617, 2.742, 5.597], [7.188, 4.057, 2.173], [1.706, 7.619, 3.77], [5.84, 5.298, 5.608], [1.997, 8.799, 0.615], [7.626, 8.378, 10.023], [5.639, 11.106, 5.097], [8.756, 0.176, 10.192], [4.245, 4.461, 9.979], [5.015, 6.657, 8.248], [7.294, 1.232, 7.758], [10.69, 9.033, 1.952], [7.275, 3.817, 10.375], [5.276, 9.498, 0.311], [10.293, 1.815, 5.1], [0.389, 11.154, 0.352], [4.805, 2.544, 3.8], [6.084, 0.883, 2.555], [2.942, 9.456, 5.235], [5.695, 6.788, 10.681], [5.626, 3.679, 7.982], [9.812, 0.831, 7.49], [8.481, 9.608, 4.352], [9.322, 3.762, 6.958], [7.914, 10.017, 7.25], [0.591, 5.394, 5.099], [3.714, 8.475, 9.729], [10.63, 5.971, 9.496], [3.63, 3.309, 6.193], [3.26, 6.26, 1.941], [2.897, 1.368, 2.409], [5.861, 10.603, 9.219], [7.779, 6.028, 8.383], [5.293, 8.991, 7.28], [7.956, 1.089, 4.58], [1.479, 7.978, 8.286], [3.696, 9.204, 2.536], [1.855, 3.212, 10.626], [8.117, 9.143, 1.62], [0.939, 3.214, 3.49], [3.112, 6.655, 6.464], [9.434, 4.267, 4.096], [2.173, 1.048, 5.273], [4.042, 0.484, 7.285], [10.633, 6.367, 2.616]]}}, "structure_relaxed_by_dft": {"cubic_cell_side_angstrom": 11.101, "positions_angstrom": {"Al": [[6.149, 1.471, 4.244], [4.542, 1.915, 1.927], [3.005, 10.728, 6.175], [10.824, 3.59, 4.838], [8.497, 0.164, 8.391], [5.393, 3.704, 6.278], [3.267, 8.165, 3.985], [8.56, 8.758, 6.075], [4.858, 11.023, 10.59]], "Hf": [[9.531, 0.035, 3.846], [3.834, 7.854, 0.729], [5.272, 7.184, 6.238], [8.483, 2.073, 6.159], [9.356, 7.979, 3.134], [5.604, 8.521, 9.252], [6.1, 4.995, 9.306], [7.193, 7.484, 0.705], [9.083, 7.166, 9.124], [0.512, 0.974, 6.44], [5.931, 10.92, 7.078], [2.247, 4.78, 6.165], [1.411, 5.613, 3.17], [2.97, 6.583, 8.692], [2.718, 2.527, 4.217], [8.901, 4.915, 2.071], [2.976, 4.579, 0.354], [9.673, 10.293, 0.51]], "La": [[7.514, 2.149, 0.663], [0.456, 2.388, 1.245], [5.286, 5.277, 3.074], [1.695, 10.283, 2.359], [11.008, 3.67, 8.798], [3.412, 2.346, 8.81], [6.042, 9.597, 3.088], [0.776, 8.236, 6.141], [0.327, 6.908, 0.245], [1.562, 9.943, 9.569], [8.439, 5.661, 5.809]], "O": [[2.972, 4.693, 4.172], [1.142, 4.811, 1.318], [1.534, 10.405, 7.171], [10.874, 10.38, 5.179], [4.273, 3.665, 1.538], [2.528, 6.417, 10.679], [9.605, 7.999, 7.417], [9.402, 0.781, 1.941], [8.771, 6.33, 0.349], [9.639, 3.512, 0.823], [1.879, 4.804, 8.144], [5.146, 1.462, 0.253], [9.72, 7.578, 5.028], [7.865, 6.649, 2.837], [3.238, 0.235, 10.036], [5.597, 7.458, 1.932], [10.243, 8.739, 10.403], [7.189, 7.64, 5.918], [4.785, 7.451, 4.338], [1.168, 1.764, 8.213], [1.117, 2.992, 5.907], [6.637, 2.755, 5.498], [7.166, 4.0, 2.222], [1.653, 7.545, 3.809], [5.862, 5.284, 5.618], [1.945, 8.747, 0.676], [7.538, 8.3, 9.909], [5.585, 11.045, 5.064], [8.748, 0.257, 10.137], [4.084, 4.595, 9.77], [5.058, 6.663, 8.219], [7.298, 1.301, 7.666], [10.503, 9.547, 2.463], [7.121, 3.859, 10.45], [5.233, 9.456, 0.282], [10.248, 1.768, 4.915], [0.419, 0.016, 0.403], [4.701, 2.5, 3.785], [6.023, 0.881, 2.522], [2.989, 9.257, 5.295], [5.592, 6.765, 10.656], [5.644, 3.615, 7.965], [9.79, 0.967, 7.454], [8.334, 9.511, 4.311], [9.596, 3.712, 6.601], [7.947, 10.024, 7.202], [0.551, 5.348, 5.153], [3.645, 8.399, 9.672], [10.563, 5.839, 9.429], [3.673, 3.279, 6.18], [3.218, 6.225, 1.984], [2.796, 1.429, 2.358], [5.854, 10.614, 9.17], [7.777, 5.869, 8.31], [5.283, 8.998, 7.236], [7.914, 1.002, 4.499], [1.433, 7.782, 8.364], [3.685, 9.14, 2.562], [1.819, 3.154, 10.563], [8.111, 9.115, 1.56], [0.9, 3.295, 3.408], [3.133, 6.57, 6.512], [9.421, 4.31, 3.956], [2.217, 0.784, 5.078], [4.068, 0.539, 7.221], [10.584, 6.452, 2.497]]}}, "run_times": ["melt and quench on the learned potential PET-MAD-S 1.6 (with VASP's single points, to correct its pressure), 6 runs (96 to 104 atoms): 4,519 to 7,268 s each on 4 vCPUs (AMD EPYC, Intel Xeon).", "r²SCAN+rVV10 relaxation in VASP, 6 runs (96 to 104 atoms): 409 to 1,961 s each on 16 vCPUs (AMD EPYC, Intel Xeon).", "r²SCAN response to a field in VASP, 4 runs (96 to 104 atoms): 1,260 to 3,441 s each on 16 vCPUs (AMD EPYC).", "r²SCAN+rVV10 force constants in VASP, 4 runs (96 to 104 atoms): 1,060 to 1,599 s each on 16 vCPUs (AMD EPYC).", "r²SCAN+rVV10 elastic constants in VASP, 6 runs (96 to 104 atoms): 1,046 to 2,458 s each on 16 vCPUs (AMD EPYC, Intel Xeon).", "HSE06 levels in VASP, 4 runs (96 to 104 atoms): 301 to 521 s each on 16 vCPUs (AMD EPYC, Intel Xeon).", "r²SCAN optical spectrum in VASP, 4 runs (96 to 104 atoms): 544 to 1,305 s each on 16 vCPUs (AMD EPYC, Intel Xeon)."]}